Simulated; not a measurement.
{"formula": "Ni2VTeSe2", "space_group": "P2_1/m", "property": "band gap", "method": {"name": "HSE06, without phonons or spin–orbit coupling", "program": "dft", "known_error": "In our tests HSE06 left no gap in two magnets that are measured to have one of about 1 eV or more."}, "notes": ["The calculation keeps the crystal's symmetry, so it could miss a gap that needs orbitals or charges to order, or atoms to pair.", "The remaining notes are on the crystal's structure and ground state.", "Without a U, r²SCAN+rVV10 can turn an insulating sulfide or selenide with moments into a metal, as r²SCAN did GaV₄S₈ in our tests, though most such metals had no gap in HSE06 either.", "r²SCAN+rVV10 can give a metal moments that are too large, or that the real one lacks, and can choose the wrong order."], "values": {"band_gap_eV": 0.0}, "structure": {"cell": {"a": 7.28, "b": 3.638, "c": 9.534, "beta": 106.71}, "sites": [["Ni", "2e", 0.043, 0.25, 0.4299], ["Ni", "2e", 0.5898, 0.25, 0.087], ["V", "2e", 0.2121, 0.25, 0.7099], ["Te", "2e", 0.7186, 0.25, 0.5011], ["Se", "2e", 0.5508, 0.25, 0.8315], ["Se", "2e", 0.9267, 0.25, 0.1732]], "relaxed_in": "r²SCAN+rVV10", "starting_structure": "a calculated one from the Open Quantum Materials Database"}, "ground_state": {"method": "r²SCAN+rVV10", "program": "dft", "energy_above_hull_meV_per_atom": 64, "band_gap_eV": 0.0, "band_gap_with_spin_orbit_eV": 0.0, "magnetic_order": "antiferromagnetic"}, "run_times": {"this_property": ["HSE06 single point with band energies, 2 runs (24 atoms, 30 k-points, bands at 10 k-points, spin-polarised): 2.5 to 2.6 min each on 32 vCPUs (AMD EPYC).", "PBEsol+U single point, 4 runs (24 atoms, 6 k-points, spin-polarised): 12 to 18 s each on 4 vCPUs (AMD EPYC), summing to 57 s.", "PBEsol+U search for the lowest filling of the orbitals (24 atoms, 6 k-points, spin-polarised, light settings): 63 s on 4 vCPUs (AMD EPYC).", "Together these used 2.9 vCPU-hours."]}}